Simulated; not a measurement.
{"formula": "Fe3Ni6Ge", "space_group": "P2_1/m", "property": "orbital make-up of the electronic states", "method": {"name": "r²SCAN, with Löwdin's projections of the states", "program": "our DFT code", "known_error": "In our tests on 61 crystals, our DFT code and VASP agreed within 0.05 eV on a centre and 1 point on a share nine times in ten, but another choice of orbitals often changes a share by 10 to 60% of itself, and typically moves a centre by 0.1 eV, or by 0.3 for an early metal's d and 0.7 for a metal's p."}, "notes": ["Our DFT code projects the states on free atoms' orbitals, made orthogonal by Löwdin's method, and our own script averages over energy, so counts and shares are approximate.", "A shell's centre is the mean energy of the middle 80% of its filled states, over all its element's atoms, and its marks are the means around their 10% and 90% points. Its count includes its share of the bonds, so a formally empty shell has one too.", "Energies are from the Fermi level, and states are counted down to −12 eV, or −17 for Ge 4s and Ge 4p. A shell may have gaps between its marks, so its centre is a mean and needn't be a level. Weight in a distant band can pull a mark far out, and the centre too.", "Densities of states are of both spins, and are converged to about 5%, except beside narrow peaks and in dips. Those at the Fermi level are averaged over about 0.1 eV, so beside a steep edge they take in its tail.", "The rest of the states lies in shells that aren't named, such as most elements' outer s, or in no orbital, as between the atoms. Most metals' empty p shells aren't projected on, so their neighbours' counts and shares take in part of that weight.", "The remaining notes are on the crystal's structure and ground state.", "r²SCAN puts the magnetic metals Cr, Fe and Co too low in energy beside many of their compounds, so one that has been made can seem unstable, most of all where that element is among its competing phases.", "r²SCAN can give a metal moments that are too large, or that the real one lacks, and can choose the wrong order."], "values": {"filled_shells": {"Fe 3d": {"electrons_per_atom": 6.6, "centre_eV": -3.24, "lower_mark_eV": -5.1, "upper_mark_eV": -1.0}, "Ni 3d": {"electrons_per_atom": 8.8, "centre_eV": -2.36, "lower_mark_eV": -4.3, "upper_mark_eV": -1.0}, "Ge 4s": {"electrons_per_atom": 1.5, "centre_eV": -9.85, "lower_mark_eV": -12.5, "upper_mark_eV": -3.6}, "Ge 4p": {"electrons_per_atom": 3.2, "centre_eV": -4.94, "lower_mark_eV": -8.2, "upper_mark_eV": -1.5}}, "states_at_the_fermi_level_per_eV_per_atom": 0.62, "mean_states_per_eV_per_atom_in_ranges_from_the_fermi_level": {"−1.5 to 0 eV": 1.22, "−0.3 to 0 eV": 0.58, "0 to 0.3 eV": 0.61, "0 to 1.5 eV": 0.72}, "shares_at_the_fermi_level_percent": {"Ni 3d": 54, "Fe 3d": 29, "Ge 4p": 4, "Ge 4s": 1, "the rest": 12}, "states_at_the_fermi_level_per_eV_per_atom_of_its_element": {"Fe 3d": 0.61, "Ni 3d": 0.56, "Ge 4s": 0.055, "Ge 4p": 0.25}}, "structure": {"cell": {"a": 7.886, "b": 3.564, "c": 8.005, "beta": 91.27}, "sites": [["Fe", "2e", 0.0543, 0.25, 0.4005], ["Fe", "2e", 0.2485, 0.25, 0.0026], ["Fe", "2e", 0.8473, 0.25, 0.7941], ["Ni", "2e", 0.1418, 0.25, 0.7031], ["Ni", "2e", 0.3621, 0.25, 0.3069], ["Ni", "2e", 0.5516, 0.25, 0.9024], ["Ni", "2e", 0.6591, 0.25, 0.1868], ["Ni", "2e", 0.7424, 0.25, 0.4938], ["Ni", "2e", 0.9522, 0.25, 0.0996], ["Ge", "2e", 0.4354, 0.25, 0.6246]], "relaxed_in": "r²SCAN", "starting_structure": "a calculated one from the Alexandria database"}, "ground_state": {"method": "r²SCAN", "program": "our DFT code", "energy_above_hull_meV_per_atom": 44, "magnetic_order": "ferromagnetic"}, "notes_on_the_results": {"notes": ["Within 1.5 eV of the Fermi level the density of states, per eV and atom and averaged over about 0.1 eV, is highest (2.78) at the lower end of that range. Within 1.5 eV of the Fermi level it is lowest (0.55) at −0.30 eV."]}, "run_times": {"this_property": ["Our DFT code, r²SCAN single point with density of states (20 atoms, 250 k-points, 1,296-point k-mesh for the density of states, spin-polarised): 6.2 min on 16 vCPUs (Intel Xeon)."]}}